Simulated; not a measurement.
{"formula": "Ba7Au2N2", "space_group": "C2/m", "property": "Bader charges", "method": {"name": "r²SCAN, with Bader's analysis of the density", "program": "our DFT code", "known_error": "In our tests on over 100 crystals, our DFT code's and VASP's mean charges of an element differed by 0.01 e in the median, and by about 0.3 e at most, in perchlorates, where our DFT code's match a calculation with all the electrons."}, "notes": ["Sites are numbered by element in the order of the structure's list, and are given only where an element's atoms differ by 0.05 e or more.", "A Bader charge is not an oxidation state: in a salt it's usually smaller, and in an alloy it also counts how the atoms share the space.", "Our own script averages the atoms' charges, and gives any maximum of the density on a bond between two like atoms of a non-metal or metalloid to those atoms.", "Electrons between the atoms, as in an electride, count as an atom's unless the density has a maximum there.", "The values leave out spin–orbit coupling."], "caution": "The crystal's structure or ground state is in some doubt; see the notes after the results.", "values": {"mean_charges_e": {"Ba": 0.99, "Au": -1.59, "N": -1.89}, "charges_of_unlike_sites_e": {"Ba1": 0.51, "Ba2": 1.16, "Ba3": 1.03}, "mean_basin_volumes_Å3": {"Ba": 45.2, "Au": 57.7, "N": 25.6}}, "structure": {"cell": {"a": 9.313, "b": 13.637, "c": 7.719, "beta": 99.95}, "sites": [["Ba", "2a", 0, 0, 0], ["Ba", "4i", 0.4142, 0, 0.2012], ["Ba", "8j", 0.2257, 0.1571, 0.7206], ["Au", "4h", 0, 0.3234, 0.5], ["N", "4i", 0.265, 0, 0.8938]], "relaxed_in": "r²SCAN", "starting_structure": "a calculated one from the Alexandria database"}, "ground_state": {"method": "r²SCAN", "program": "our DFT code", "energy_above_hull_meV_per_atom": 95, "magnetic_order": "ferromagnetic", "kind_of_order_is_decided_in_this_method": false}, "notes_on_the_results": {"notes": ["The remaining notes are on the crystal's structure and ground state.", "The magnetic order is undecided, since no order with opposed spins was tried. DFT often gives a metal weak moments that the real one lacks, so this one's may not be real."]}, "run_times": {"this_property": ["Our DFT code, r²SCAN single point with Bader charges (11 atoms, 216 k-points, spin-polarised): 12 min on 16 vCPUs (Intel Xeon)."]}}